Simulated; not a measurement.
{"formula": "Tl2SiSeS2", "space_group": "P-1", "property": "band gap", "method": {"name": "HSE06, without phonons or spin–orbit coupling, but for the values that name the coupling", "program": "dft", "known_error": "In our tests on 150 semiconductors to which it gave 1 to 4 eV, HSE06 missed the measured gap by 0.3 eV on average, and was up to about 1 eV too narrow in ionic ones."}, "notes": ["HSE06's band edges were sought on its k-mesh, at points where the ground state's bands lie at or near their edges, and where its own levels pointed to a narrower gap. So a place that symmetry doesn't fix is usually taken from those bands, and is only rough.", "The change that spin–orbit coupling makes to the gap is from HSE06 made self-consistent with it.", "In our tests on 16 gaps under 4 eV, HSE06 with the coupling was 0.2 eV narrower than measured on average, and it can be 1 eV narrower in an ionic crystal.", "Coordinates of k are in the reciprocal axes of the conventional cell."], "structure": {"cell": {"a": 6.752, "b": 6.597, "c": 8.323, "alpha": 90.84, "beta": 68.14, "gamma": 70.5}, "sites": [["Tl", "2i", 0.1197, 0.0547, 0.1588], ["Tl", "2i", 0.2509, 0.2958, 0.6129], ["Si", "2i", 0.4307, 0.4511, 0.178], ["Se", "2i", 0.2445, 0.7075, 0.4157], ["S", "2i", 0.2543, 0.5153, 0.0004], ["S", "2i", 0.5039, 0.8682, 0.7722]], "relaxed_in": "r²SCAN+rVV10", "starting_structure": "a calculated one from the Open Quantum Materials Database"}, "values": {"band_gap_eV": 2.39, "gap_type": "indirect", "valence_top_at": "near k = (0.49, 0.43, 0.07)", "conduction_bottom_at": "near k = (−0.1, 0.19, 0.34)", "least_direct_gap_eV": 2.61, "least_direct_gap_at": "zone-boundary point k = (0.5, 0.5, 0)", "band_gap_with_spin_orbit_eV": 2.26, "least_direct_gap_with_spin_orbit_eV": 2.4}, "ground_state": {"method": "r²SCAN+rVV10", "program": "dft", "energy_above_hull_meV_per_atom": 0, "band_gap_eV": 2.02, "band_gap_with_spin_orbit_eV": 1.9, "magnetic_order": "none"}, "run_times": {"this_property": ["HSE06 single point with band energies, 2 runs (12 atoms): 16 s (12 k-points, bands at 3 k-points) and 27 s (36 k-points, bands at 7 k-points) on 16 vCPUs (Intel Xeon).", "HSE06+SOC single point with band energies (12 atoms, 12 k-points, bands at 3 k-points): 2.0 min on 16 vCPUs (Intel Xeon).", "Together these used 44 vCPU-minutes."]}}